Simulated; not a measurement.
{"formula": "Ca2Pd4AuSn3", "space_group": "P-4m2", "property": "Mössbauer parameters", "of": {"nucleus": "119Sn"}, "method": {"name": "r²SCAN", "program": "dft", "known_error": "In our tests its isomer shifts missed 27 measured ones by 0.12 mm/s on average, and its splittings were typically a quarter off, and too large for tin(II)."}, "notes": ["The parameters are for atoms at rest. Velocities are for the γ ray of 23.87 keV. The splitting has the sign of eQVzz, for the excited level's tabulated quadrupole moment Q of −132 mb (Stone, IAEA, INDC(NDS)-0833, 2021). A site's number counts its element's sites in the structure's order.", "The isomer shift is against CaSnO₃ or SnO₂, from the density at the nucleus by a straight line that is fitted to the measured shifts of 27 sites. How well it ranks similar crystals hasn't been tested.", "Spin–orbit coupling is left out, which can move the gradients at and beside Au and Sn. In our tests it moved some heavy elements' by next to nothing, and Bi's in Bi₂Se₃ by over half."], "structure": {"cell": {"a": 4.267, "c": 11.799}, "sites": [["Ca", "2g", 0, 0.5, 0.2661], ["Pd", "1a", 0, 0, 0], ["Pd", "1b", 0.5, 0.5, 0], ["Pd", "2g", 0, 0.5, 0.6486], ["Au", "1c", 0.5, 0.5, 0.5], ["Sn", "1d", 0, 0, 0.5], ["Sn", "2g", 0, 0.5, 0.8672]], "relaxed_in": "r²SCAN", "starting_structure": "a calculated one from the Alexandria database"}, "values": {"sites": {"Sn1": {"isomer_shift_mm_per_s": 1.92, "quadrupole_splitting_mm_per_s": 1.06, "Vzz_1e21_V_per_m2": -12.8, "asymmetry": 0, "Vzz_axis": "along c"}, "Sn2": {"isomer_shift_mm_per_s": 1.8, "quadrupole_splitting_mm_per_s": 0.74, "Vzz_1e21_V_per_m2": -8.88, "asymmetry": 0.07, "Vzz_axis": "along c (towards a neighbouring Pd)"}}, "mean_isomer_shift_mm_per_s": 1.84}, "ground_state": {"method": "r²SCAN", "program": "dft", "energy_above_hull_meV_per_atom": 63, "magnetic_order": "none"}, "notes_on_the_results": {"notes": ["By Löwdin's projections, Sn1's valence shell holds 1.51 s and 2.92 p electrons, of which the p orbital along the axis of Vzz holds 1.07 electrons, and the two across it 0.92 each on average; Sn2's valence shell holds 1.43 s and 2.91 p electrons, of which the p orbital along the axis of Vzz holds 0.99 electrons, and the two across it 0.96 each on average. These counts move charge from anions to cations, so they compare only between sites with like neighbours, and to about 0.03 electron. In our tests an imbalance of under 0.2 electron followed the gradient poorly. In a few test crystals an s electron was worth about +3.6 mm/s of shift, and a p electron −0.4."]}, "run_times": {"this_property": ["r²SCAN single point with electric field gradients (10 atoms, 1,960 k-points): 23 s on 16 vCPUs (AMD EPYC).", "r²SCAN single point with electric field gradients (10 atoms, 864 k-points): 88 s on 4 vCPUs (Intel Xeon).", "r²SCAN single point (10 atoms, 384 k-points): 69 s on 4 vCPUs (Intel Xeon).", "Together these used 17 vCPU-minutes."]}}